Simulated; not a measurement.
{"formula": "CsH2", "space_group": "C2/m", "property": "band gap", "method": {"name": "HSE06, without phonons or spin–orbit coupling, but for the values that name the coupling", "program": "dft", "known_error": "In our tests on 150 semiconductors to which it gave 1 to 4 eV, HSE06 missed the measured gap by 0.3 eV on average, and was up to about 1 eV too narrow in ionic ones."}, "notes": ["HSE06's band edges were sought on its k-mesh, at points where the ground state's bands lie at or near their edges, and where its own levels pointed to a narrower gap. So a place that symmetry doesn't fix is usually taken from those bands, and is only rough.", "Coordinates of k are in the reciprocal axes of the conventional cell."], "values": {"band_gap_eV": 3.53, "gap_type": "indirect", "valence_top_at": "near k = (0, 0.59, 0.5)", "conduction_bottom_at": "zone-boundary point k = (0.5, 0.5, −0.5)", "least_direct_gap_eV": 3.59, "least_direct_gap_at": "zone-boundary point k = (0.5, 0.5, −0.5)", "band_gap_with_spin_orbit_eV": 3.52}, "structure": {"cell": {"a": 8.606, "b": 5.699, "c": 6.342, "beta": 93.22}, "sites": [["Cs", "4i", 0.1689, 0, 0.2523], ["H", "4i", 0.191, 0, 0.7535], ["H", "4i", 0.4638, 0, 0.9637]], "relaxed_in": "r²SCAN", "starting_structure": "a calculated one from the Alexandria database"}, "ground_state": {"method": "r²SCAN", "program": "dft", "energy_above_hull_meV_per_atom": 16, "band_gap_eV": 2.91, "magnetic_order": "none"}, "notes_on_the_results": {"notes": ["The gap with spin–orbit coupling is HSE06's, less the 0.01 eV that the coupling takes from the gap in r²SCAN on this structure."]}, "run_times": {"this_property": ["HSE06 single point with band energies (6 atoms, 75 k-points, bands at 6 k-points): 8 s on 16 vCPUs (Intel Xeon).", "r²SCAN+SOC single point with band energies (6 atoms, 60 k-points, with a search for the band edges over many further k-points): 5 s on 16 vCPUs (Intel Xeon).", "Together these used 3.5 vCPU-minutes.", "Of these, the runs added for a study of the band edges with spin–orbit coupling (methods run: r²SCAN+SOC) used 80 vCPU-seconds.", "A calculation may also rest on runs that weren't added for it."]}}